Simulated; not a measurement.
{"formula": "Pb2As2O5", "space_group": "P2_1/c", "property": "relaxed structure and formation energy", "method": {"name": "r²SCAN", "program": "dft", "known_error": "On oxides and halides in our tests, it missed measured formation enthalpies by 0.07 eV per atom and volumes by 1% on average. Its competing phases and elements may have used any of our builds. Put on one zero, their energies agreed within 0.13 meV per atom in nine of ten, but about one magnetic run in fifty ended in another state."}, "notes": ["A learned potential took the relaxation's first steps, and DFT finished it. No distortion of lower symmetry was looked for, except any that an order of spins or orbitals brings, so the crystal may be unstable against one.", "The values with spin–orbit coupling rest on a further run, with no atom moved. All the others leave it out. In our tests on four compounds of Pb, formation energies lay 0.12 eV per atom below measured enthalpies on average without the coupling, and 0.03 below with it.", "The hull is built from a list of measured and predicted phases of these elements, in the same method. Most of those were relaxed by a learned potential and then loosely by DFT, which in a few left the potential's cell as it was.", "Without spin–orbit coupling, which lowers free atoms of Tl, Pb, Bi and Po, the cohesive energy is too high.", "A label such as Pb1 counts that element's sites, in the structure's order.", "The formation energy is relative to fcc Pb, black As (not its usual form) and O₂ molecules.", "Our list of phases has no other structure of this formula, so none was compared.", "The gap in r²SCAN is typically 20 to 30% too narrow, by our tests.", "With spin–orbit coupling a gap in r²SCAN is usually too narrow, so it needn't be nearer the real one than the gap without."], "caution": "Some of these results are doubtful; see the notes after them.", "values": {"formation_energy_eV_per_atom": -1.354, "energy_above_hull_meV_per_atom": 0, "cohesive_energy_eV_per_atom": 4.2, "band_gap_eV": 3.26, "gap_is_direct": false, "least_direct_gap_eV": 3.36, "density_g_per_cm3": 6.69, "volume_Å3_per_atom": 17.76, "magnetic_order": "none", "formation_energy_with_spin_orbit_eV_per_atom": -1.286, "band_gap_with_spin_orbit_eV": 3.08, "least_direct_gap_with_spin_orbit_eV": 3.11, "dimensions_of_bonding": 3, "is_polar": false, "nearest_neighbours_Å": {"As–O": 1.74, "Pb–O": 2.29}, "neighbours": {"Pb1": "5 O (4 at 2.33 to 2.49 and 1 at 2.95 Å) [1 more O at 3.41 Å]", "Pb2": "5 O at 2.29 to 2.79 Å [1 more O at 3.12 Å]", "As1 and As2": "3 O at 1.74 to 1.85 Å [AsO₃ trigonal pyramid]", "O1, O3 and O4": "1 As at 1.74 to 1.77 Å and 2 Pb at 2.29 to 2.50 Å", "O2": "2 As at 1.84 and 1.85 Å (124° apart) and 1 Pb at 2.95 Å", "O5": "1 As at 1.77 Å and 3 Pb (1 at 2.34, 1 at 2.56 and 1 at 2.79 Å)"}, "shortest_distances_of_other_pairs_Å": {"Pb–Pb": 3.8}, "lowest_mixture_of_other_formulas": [{"formula": "PbAs2O4", "space_group": "P2_1/c", "share_of_atoms": 0.573, "formation_energy_eV_per_atom": -1.341, "structure_is_from": "the Materials Project"}, {"formula": "Pb8O5(AsO4)2", "space_group": "C2/m", "share_of_atoms": 0.404, "formation_energy_eV_per_atom": -1.382, "structure_is_from": "the Materials Project"}, {"formula": "As", "share_of_atoms": 0.023}], "energy_above_that_mixture_meV_per_atom": -28}, "measured": ["Measured at an unlisted temperature: a = 8.551 Å, b = 5.650 Å, c = 13.584 Å and β = 108.78° (Araki et al., American Mineralogist 65, 340, 1980; COD 9000765). The relaxed volume is 2.9% larger. In the measured cell, the relaxed fractional coordinates put every atom within 0.06 Å of its measured place.", "Measured: density 6.86 g/cm³ (paulmooreite, single crystal).", "Measured: density 6.95 g/cm³ (paulmooreite).", "Measured: volume 17.26 Å³/atom (diffraction)."], "structure": {"cell": {"a": 8.614, "b": 5.729, "c": 13.716, "beta": 109.21}, "sites": [["Pb", "4e", 0.1424, 0.1583, 0.1192], ["Pb", "4e", 0.3476, 0.6591, 0.2979], ["As", "4e", 0.1164, 0.127, 0.3699], ["As", "4e", 0.3858, 0.6296, 0.0638], ["O", "4e", 0.0707, 0.0002, 0.6989], ["O", "4e", 0.1802, 0.61, 0.9665], ["O", "4e", 0.2364, 0.0466, 0.2922], ["O", "4e", 0.3452, 0.6658, 0.647], ["O", "4e", 0.379, 0.1201, 0.6384]], "relaxed_in": "r²SCAN", "before_relaxation": {"source": "a measured one from the Crystallography Open Database", "space_group": "P2_1/c", "cell": {"a": 8.551, "b": 5.65, "c": 13.584, "beta": 108.78}, "sites": [["Pb", "4e", 0.1415, 0.1522, 0.1206], ["Pb", "4e", 0.35, 0.6532, 0.3007], ["As", "4e", 0.1157, 0.1291, 0.3712], ["As", "4e", 0.3858, 0.6288, 0.0635], ["O", "4e", 0.0698, 0.001, 0.6999], ["O", "4e", 0.1791, 0.6096, 0.9684], ["O", "4e", 0.2403, 0.053, 0.294], ["O", "4e", 0.3482, 0.6698, 0.6512], ["O", "4e", 0.3773, 0.1238, 0.6358]]}}, "notes_on_the_results": {"notes": ["Through its 5 O, Pb1 shares edges with 2 Pb and 1 As, and corners with 1 Pb (Pb–O–Pb 116°) and 4 As. Through its 5 O, Pb2 shares edges with 2 Pb and 1 As, and corners with 3 Pb (Pb–O–Pb 109 to 116°) and 3 As. Through its 3 O, As1 shares an edge with 1 Pb, and corners with 3 Pb and 1 As (As–O–As 124°). Through its 3 O, As2 shares an edge with 1 Pb, and corners with 4 Pb and 1 As (As–O–As 124°).", "The relaxed crystal is itself among the listed phases, one from the Materials Project, and the Materials Project or the COD lists a sample in its space group.", "No moments survive from a start with parallel spins.", "The band gap is indirect, from the zone-boundary point k = (0.5, 0, 0) to a point near k = (0, 0.38, 0). The least direct gap lies at a point near k = (0.4, 0, 0.2). Here k is in the reciprocal axes of the conventional cell.", "Its band edges weren't searched for again with spin–orbit coupling, so its gap with that may be too wide."]}, "run_times": {"relaxation_and_ground_state": ["The learned potential PET-MAD, first guess at the structure, which DFT may not use (36 atoms): 25 s on 4 vCPUs (AMD EPYC).", "r²SCAN single point, 3 runs (36 atoms): from 20 s (12 k-points) to 80 s (60 k-points) on 4 vCPUs, summing to 2.3 min.", "r²SCAN relaxation (36 atoms, 18 k-points, 6 steps): 52 s on 4 vCPUs (Intel Xeon 6975P-C).", "r²SCAN single point with band energies, 2 runs (36 atoms, 18 k-points): 24 s (bands at 45 k-points) and 29 s (bands at 90 k-points) on 16 vCPUs (AMD EPYC).", "r²SCAN+SOC single point with band energies (36 atoms, 12 k-points, bands at 15 k-points): 38 s on 16 vCPUs (AMD EPYC).", "Together these used 39 vCPU-minutes."]}}